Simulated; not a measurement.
{"fragment": "CCCHCC", "formula": "C5H", "face": "Ru(10-11)", "about": "Part of a network of reactions for the thermal atomic layer deposition of Ru on itself. The slab was cut from the crystal at rev-vdW-DF2's lattice (a = 2.711, c = 4.276 Å), and is 6.5 Å thick, with its lowest 50% of atoms held. In rev-vdW-DF2 its surface energy is 10% above that of the lowest face that was tried, (0001). In rev-vdW-DF2's tests of this slab with Cl, CO and an adatom, a finer k-mesh than the energies' moved an energy of adsorption by up to 0.02 eV (1.0%), a wider cell (where the site was the same) by 0.008 eV (0.4%), and more held layers by 0.09 eV (4.8%), where the percentages are of those energies' mean size.", "method": "Plane-wave PAW DFT. rev-vdW-DF2 made the structures and vibrations, from starts that learned potentials proposed, and r²SCAN+rVV10, optB88-vdW and RPBE are single points on those structures. optB88-vdW is close kin to rev-vdW-DF2, so their agreement shows little, and RPBE has no dispersion, so it binds large fragments too weakly. A star marks what is adsorbed. Each fragment is alone in its cell on a clean face, where a film that grows is crowded and rough. Energies are electronic, with no zero-point energy unless they say so. The slab is Ru56, with its lowest 28 atoms held, in a cell of 0.93 nm² by 22.5 Å, with a dipole correction. Its k-mesh is 2×2 shifted for structures and 3×3 for energies, which are extrapolated from a Gaussian smearing of 0.2 eV. Each energy had a search for lower electronic states. rev-vdW-DF2's also tested for a magnet, and the other methods have spin only where it found one. Free molecules and solids were relaxed in rev-vdW-DF2 too, in cells and meshes of their own, and each method has one cutoff for them and the slab. Atoms count as bonded within 1.22 times the sum of their covalent radii plus 0.1 Å, and hollows of different stacking aren't told apart. Wavenumbers are with the slab held still, so by the reduced mass the stretch of a bond to one of its atoms is too low, by up to about half where that atom is much the lighter.", "search": "The learned potential PET-MAD relaxed 112 starts, which were made by docking it at random sites. It then tried 96 changes to the lowest. Another learned potential relaxed 144 more starts. DFT relaxed 4 of the proposed structures.", "known_errors": ["Against 9 binding energies of H, O and small molecules on Ru, Rh and Ir, derived from measurements, the mean absolute error was 0.33 eV (29% of the mean size) in rev-vdW-DF2, 0.49 (43%) in r²SCAN+rVV10, 0.33 (29%) in optB88-vdW and 0.29 (25%) in RPBE. In rev-vdW-DF2, all of them were too strong. RPBE's error is mostly that of NH₃ and two alkanes, which it binds too weakly or not at all. In rev-vdW-DF2, 7 differences between them of over 0.2 eV (0.61 on average) were 25% off, and 100% had the right sign. So rev-vdW-DF2 missed our pass mark (0.2 eV and 25%, with differences under 50% off and 85% right in sign). Trends between faces are barely tested. No measured case had a halogen, a precursor or a large ligand, or was on Mo or a compound.", "A random 75 early fragments were searched again, about three times as hard and from another seed. In rev-vdW-DF2 that found a state over 0.1 eV lower (3% of a mean formation energy) in 6 of them, by at most 0.8 eV. The larger ones among them had had about 50 to 65 starts on PET-MAD, where later ones have 112."], "first_starts_that_became_something_else_on_PET-MAD": {"CCCCC* + H*": 2, "cyclo[C(C)CCCH]*": 1, "cyclo[C(CHC)CC]*": 1, "CHCCCC*": 1}, "formation_energy_eV": {"reaction": "5 CH4(g) → CCCHCC* + 9.5 H2(g)", "rev-vdW-DF2": 5.31, "r²SCAN+rVV10": 5.89, "optB88-vdW": 5.6, "RPBE": 7.04, "range": "1.73 eV, 29% of their mean size (0.58 eV without RPBE)", "signs": "agree"}, "in_rev-vdW-DF2": {"bonded": "C to 4 Ru (×2); C to 2 Ru (×2); C to 1 Ru", "bonds_to_the_slab_Å": {"C1–Ru(s)": [2.12, 2.17, 2.24, 2.26], "C2–Ru(s)": [2.06, 2.12], "C3–Ru(s)": [2.22], "C5–Ru(s)": [2.03, 2.48], "C6–Ru(s)": [2.13, 2.22, 2.22, 2.24]}, "own_bonds_Å": {"C1–C2": 1.39, "C2–C3": 1.46, "C3–H4": 1.1, "C3–C5": 1.44, "C5–C6": 1.39}, "bader_charge_e": -1.41, "bader_charges_e": {"C1": -0.46, "C2": -0.28, "C3": -0.01, "H4": 0.09, "C5": -0.28, "C6": -0.46}, "work_function_eV": {"clean": 5.2, "with_it": 4.91}, "d_band_centre_of_the_bonded_atoms_when_clean_eV": -1.38, "largest_move_of_a_slab_atom_Å": 0.12, "wavenumbers_cm-1": "211 241 314 336 372 397 413 428 468 526 600 784 853 929 1212 1336 1415 3029", "poses_and_their_eV_above_it_on_the_structures_mesh": [["C to 4 Ru (×2); C to 2 Ru (×2); C to 1 Ru", 0.0], ["C to 3 Ru (×2); C to 1 Ru; C to 2 Ru; C to 4 Ru", 0.08], ["C to 4 Ru (×2); C to 2 Ru (×2)", 0.17], ["C to 4 Ru (×2); C to 2 Ru (×2)", 0.23]], "structure_Å": "C1 0.00 0.00 0.96; C2 -1.26 0.00 1.55; C3 -2.23 -0.97 2.06; H4 -2.00 -1.62 2.91; C5 -3.52 -0.97 1.43; C6 -4.77 -1.40 0.99; Ru(s) 1.22 1.28 -0.20; Ru(s) 1.20 -1.37 -0.21; Ru(s) -1.48 1.42 0.06; Ru(s) -1.44 -1.48 0.06; Ru(s) -3.67 -0.01 -0.35; Ru(s) -3.72 -2.77 -0.26; Ru(s) -6.28 -0.03 0.07; Ru(s) -6.32 -2.72 0.10"}, "run_times": ["a search for a fragment's poses with the learned potential PET-MAD (62 atoms): 333 s on 16 vCPUs (AMD EPYC).", "relaxations with a learned potential, and not DFT (62 atoms): 14 s on one shared H100.", "rev-vdW-DF2 relaxation of a slab, 5 runs (56 to 62 atoms): 27 to 140 s each on 16 vCPUs (AMD EPYC, Intel Xeon).", "rev-vdW-DF2 single point on a slab, with a search for lower electronic states, 4 runs (56 to 62 atoms): 19 to 469 s each on 16 vCPUs (AMD EPYC, Intel Xeon).", "r²SCAN+rVV10 single point on a slab, with a search for lower electronic states, 2 runs (56 to 62 atoms): 134 to 231 s each on 16 vCPUs (AMD EPYC, Intel Xeon).", "optB88-vdW single point on a slab, with a search for lower electronic states, 2 runs (56 to 62 atoms): 45 to 64 s each on 16 vCPUs (AMD EPYC, Intel Xeon).", "RPBE single point on a slab, with a search for lower electronic states, 2 runs (56 to 62 atoms): 28 to 65 s each on 16 vCPUs (AMD EPYC, Intel Xeon).", "rev-vdW-DF2 force constants of an adsorbate by finite differences in the DFT code (62 atoms): 1,353 s on 16 vCPUs (Intel Xeon)."]}